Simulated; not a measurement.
{"compound": "Cr(C7H5N)2", "formula": "C14H10CrN2", "g_per_mol": 258.2, "ligands_with_charges_guessed_from_their_bond_lengths": {"C7H5N": "N#Cc1ccccc1, bound by 6 C"}, "crystal": "The start is a measured structure (at 120 K, Khrustalev et al., 2005, doi:10.1107/S0108768105008797; COD 2100011). As it's used here, it's in P2_1/c and is made of molecules, with 4 C14H10CrN2 in a primitive cell.", "method": "Plane-wave PAW DFT in VASP 6.6.1, at 520 eV, without spin–orbit coupling. rev-vdW-DF2 relaxed the crystal, with its cell and in its starting symmetry unless a mode at Γ proved clearly unstable, and the free molecule. r²SCAN-D4, r²SCAN+rVV10 and, in all but the dearest crystals, PBE0-D4 are single points on those structures. The compound is taken to stay this crystal and to evaporate whole: melting, other crystal forms, the loss of a ligand and decomposition weren't calculated, so a value doesn't show that it can be sublimed. Each molecule is in a cube that keeps it over 9 Å from its images, with a dipole correction. The crystal's k-mesh is 2×2×2 for its energies, in a primitive cell of 7.7×11.1×12.0 Å, and repeats over at least 10.5 Å for its relaxation. PBE0's exact exchange is cut off at 7 Å in both phases. No larger or smaller molecule was tried in the vapour. Every method shares rev-vdW-DF2's harmonic vibrations. The crystal has no thermal expansion or disorder, which overstates the entropy of sublimation and the pressure. The gas is ideal, with one conformer and any mirror image. Above its melting point the real pressure is the liquid's, which is lower. The vibrations come from finite differences, of 0.007 Å in the gas and 0.007 Å in the crystal, in a cell of 216 atoms at one k-point, with Phonopy and no dipole–dipole correction. Imaginary modes count as real, and none as under 8 cm⁻¹. By our own approximation, each group that can turn has a weak further spring, so that its entropy tends to a free rotor's and doesn't grow without limit.", "known_errors": ["In a check against measurements, rev-vdW-DF2 met our marks for enthalpies and temperatures, but missed our mark for changes between like compounds. They're mostly halides, carbonyls, cyclopentadienyls and β-diketonates, with no amide or alkoxide. Some vibrations, single points and gases' shapes were redone after its first scores.", "On 69 measured crystals the enthalpy's mean error was 13% in rev-vdW-DF2, 13% in r²SCAN-D4, 19% in r²SCAN+rVV10 and 11% in PBE0-D4, with biases of +8%, +3%, +17% and +3%. Part of that is the measurements', as two of one compound differ by 13% on average, in the 39 that have several. In rev-vdW-DF2 the change between 92 like pairs was off by 14 kJ/mol (81% of its mean size), with the right sign in 40 of the 53 changes of 10 kJ/mol or more.", "On 29, the kelvins at which a measured pressure is reached were off by 8%, 12%, 8% and 12%, in that order of methods, and the pressures by a mean 1.0, 1.6, 1.0 and 1.7 powers of ten. For the 16 metal-organics, hypothetical packings included, log10 of the calculated pressure over the measured one averaged +1.2, +1.9, +0.1 and +2.4, and 9 M(acac)3's entropies of sublimation were 12 to 20% too high, which r²SCAN+rVV10's high enthalpies offset.", "Hypothetical packings were off by 24% in 25 enthalpies and 15% in 6 temperatures, in rev-vdW-DF2. The worst temperature, ZrBr4's, was off by -44%.", "A second DFT program, our DFT code, repeated 44 early crystals' static energies on the same structures. It differed by a mean 1.5% in r²SCAN+rVV10, but was always lower in rev-vdW-DF2: by 4 to 7% for compounds with carbon, and by up to 18% for halides.", "In small crystals, 680 eV (six tested) or finer grids (five) moved the static energies by 0.6% at most. Another 3 Å on the least vacuum and the mesh's least repeat (eleven) moved them by up to 0.3%, or 2% in SbI3. A larger cell for the vibrations moved six crystals' entropies by up to 1.6%, and their lowest optical modes by up to 7%, but in 39 whose first cell had forces of over 0.04 eV/Å it moved the entropy by up to 6%, and in 17 of those a low mode by 10 to 58%. ", "For a random 30 early molecules of over 35 atoms, a longer search of the gas's shapes, from another seed, gained at most 0.6 kJ/mol (0.3% of the static energy). "], "spin": {"net_unpaired_electrons": "0", "about": "The lowest that was found in r²SCAN, for the molecule in its starting shape. It's held in both phases, with the crystal's molecules parallel.", "others_in_kJ_per_mol_above_it": {"2": 124, "4": 335}}, "sublimation": [{"change": "Cr(C7H5N)2, crystal → Cr(C7H5N)2, gas", "static_energy_kJ_per_mol": {"rev-vdW-DF2": 129.2, "r²SCAN-D4": 121.4, "r²SCAN+rVV10": 138.5, "PBE0-D4": 116.6, "range": "21.9 kJ/mol, 17% of their mean size"}, "enthalpy_at_298_K_kJ_per_mol": {"rev-vdW-DF2": 123.5, "r²SCAN-D4": 115.6, "r²SCAN+rVV10": 132.8, "PBE0-D4": 110.8, "range": "22.0 kJ/mol, 18% of their mean size"}, "entropy_at_298_K_and_1_bar_J_per_mol_K": 219, "zero_point_change_kJ_per_mol": -4.0}], "vapour_pressure_over_the_crystal": {"°C": [25, 125, 175, 225], "log10_Pa": {"r²SCAN-D4": [-3.8, 1.2, 2.9, 4.2], "r²SCAN+rVV10": [-6.8, -1.0, 0.9, 2.4], "PBE0-D4": [-3.0, 1.9, 3.5, 4.7]}, "K_at_which_it_is_133_Pa_(1_Torr)": {"rev-vdW-DF2": 453, "r²SCAN-D4": 423, "r²SCAN+rVV10": 488, "PBE0-D4": 406, "range": "82 K, 19% of their mean size"}}, "parts_of_the_first_static_energy_kJ_per_mol": {"parting_the_rigid_molecules_in_rev-vdW-DF2": 145.2, "their_relaxing_in_the_gas_in_rev-vdW-DF2": -16.0, "the_D4_term_of_r²SCAN-D4": 64.3, "the_D4_term_of_PBE0-D4": 108.8}, "in_rev-vdW-DF2": {"mean_bonds_Å": {"measured": {"Cr–C": 2.153}, "relaxed_crystal": {"Cr–C": 2.148}, "gas": {"Cr–C": 2.137}}, "crystal": {"density_g_per_cm3": 1.664, "short_contacts_between_molecules_Å": {"N···H": 2.5, "C···H": 2.81, "H···H": 2.24}, "lowest_optical_modes_at_Γ_cm-1": "31 42 47 48 52 53 54 55 58 61 66 69", "space_group": "P2_1/c", "hall_symbol": "-P 2ybc", "cell_Å_and_degrees": [7.685, 12.048, 13.384, 90.0, 123.698, 90.0], "fractional_sites": "Cr 0.8925 0.2495 0.4367; N 0.7432 0.4781 0.1558; N 0.2375 0.4881 0.3754; C 0.7120 0.4103 0.2065; C 0.2086 0.4172 0.4243; C 0.6162 0.1617 0.3979; C 0.0971 0.1624 0.6038; C 0.5990 0.2754 0.4180; C 0.6630 0.1307 0.3131; C 0.1488 0.1337 0.5205; C 0.0840 0.2755 0.6279; C 0.6278 0.3587 0.3542; C 0.6946 0.2125 0.2489; C 0.1869 0.2172 0.4604; C 0.1212 0.3604 0.5691; C 0.6743 0.3273 0.2682; C 0.1759 0.3316 0.4859; H 0.6012 0.0984 0.4510; H 0.0581 0.0979 0.6458; H 0.5721 0.3002 0.4869; H 0.6851 0.0436 0.3001; H 0.1504 0.0472 0.4969; H 0.0360 0.2987 0.6882; H 0.6158 0.4462 0.3709; H 0.7376 0.1874 0.1869; H 0.2211 0.1939 0.3941; H 0.1049 0.4473 0.5855"}, "gas": {"Cr(C7H5N)2": {"search": "The learned potential OrbMol-v2 relaxed 24 shaken starts, with any groups turned, and no other isomer tried. DFT relaxed the shape that it has in the crystal's start, and the potential's lowest. The second ended lower, by 9.8 kJ/mol. One ring was then turned halfway to its next atom and it was relaxed again, which lowered it by 1.0 kJ/mol.", "ligand_atoms_at_bonding_distance": "Cr has 12 C", "dipole_D": 4.66, "symmetry_within_0.3_Å": {"symmetry_number": 2, "is_chiral": true}, "lowest_modes_cm-1": "27 72 83 149 154 159 181 271 320 327 360 367", "structure_Å": "Cr 0.028 -0.134 -0.300; N -2.632 3.130 0.138; N 2.353 -1.814 2.814; C -1.638 2.591 -0.150; C 1.456 -1.735 2.071; C 1.913 0.438 -1.138; C -1.736 -1.267 -0.723; C 0.895 0.617 -2.114; C 1.779 1.033 0.142; C -0.594 -2.037 -1.072; C -1.847 -0.712 0.577; C -0.267 1.359 -1.806; C 0.615 1.761 0.476; C 0.451 -2.226 -0.140; C -0.803 -0.873 1.516; C -0.424 1.925 -0.501; C 0.361 -1.632 1.159; H 2.784 -0.180 -1.363; H -2.517 -1.080 -1.464; H 0.981 0.132 -3.089; H 2.534 0.848 0.910; H -0.492 -2.438 -2.083; H -2.699 -0.074 0.826; H -1.078 1.452 -2.531; H 0.476 2.164 1.481; H 1.358 -2.767 -0.420; H -0.853 -0.392 2.495"}}}, "run_times": ["r²SCAN single point on a molecule, to choose its spin, in VASP, 3 runs (27 atoms): 102 to 274 s each on 16 vCPUs (AMD EPYC).", "rev-vdW-DF2 relaxation of a crystal and its cell in VASP (108 atoms): 941 s on 16 vCPUs (AMD EPYC).", "rev-vdW-DF2 force constants of a crystal by finite differences in VASP, 5 runs (216 atoms): 3,362 to 4,064 s each on 32 vCPUs (AMD EPYC).", "phonons and free energies from the force constants, in Phonopy (108 atoms): 5 s on 4 vCPUs (AMD EPYC).", "single points on a crystal, up to r²SCAN+rVV10, in VASP (108 atoms): 734 s on 16 vCPUs (AMD EPYC).", "single points on a crystal, up to PBE0, in VASP (108 atoms): 3,243 s on 32 vCPUs (AMD EPYC).", "rev-vdW-DF2 single point on a molecule in its crystal's shape, in VASP (27 atoms): 215 s on 16 vCPUs (Intel Xeon).", "a search of a molecule's shapes, with the learned potential OrbMol-v2 (27 atoms): 52 s on 8 vCPUs (Intel Xeon).", "rev-vdW-DF2 relaxation of a molecule in VASP, 3 runs (27 atoms): 546 to 777 s each on 16 vCPUs (AMD EPYC).", "rev-vdW-DF2 force constants of a molecule by finite differences in VASP, 2 runs (27 atoms): 1,161 to 1,513 s each on 16 vCPUs (AMD EPYC).", "single points on a molecule, up to r²SCAN+rVV10, in VASP (27 atoms): 317 s on 16 vCPUs (Intel Xeon).", "single points on a molecule, up to PBE0, in VASP (27 atoms): 185 s on 16 vCPUs (Intel Xeon)."]}